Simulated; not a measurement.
{"formula": "YNi4B", "space_group": "P6/mmm", "property": "electric field gradients and quadrupole couplings", "method": {"name": "r²SCAN", "program": "our DFT code", "known_error": "In our tests on 74 crystals, 83 quadrupole couplings of various elements lay typically 10% from the measured ones, and within 25% four times in five, though small ones can be far off."}, "notes": ["The gradients are for atoms at rest. Vzz is the tensor's principal value of largest size. A coupling is the size of eQVzz/h, for the isotope's tabulated quadrupole moment Q (Stone, IAEA, INDC(NDS)-0833, 2021). A site's number counts its element's sites in the structure's order."], "caution": "Some of these results are doubtful; see the notes after them.", "structure": {"cell": {"a": 4.946, "c": 6.882}, "sites": [["Y", "1a", 0, 0, 0], ["Y", "1b", 0, 0, 0.5], ["Ni", "2c", "1/3", "2/3", 0], ["Ni", "6i", 0.5, 0, 0.2918], ["B", "2d", "1/3", "2/3", 0.5]], "relaxed_in": "r²SCAN", "starting_structure": "a calculated one from the Materials Project"}, "values": {"sites": {"Y1": {"Vzz_1e21_V_per_m2": 7.19, "asymmetry": 0.0}, "Y2": {"Vzz_1e21_V_per_m2": 8.46, "asymmetry": 0.0}, "Ni1": {"Vzz_1e21_V_per_m2": -0.61, "asymmetry": 0.0, "isotope": "61Ni", "quadrupole_coupling_size_MHz": 2.41, "highest_NQR_line_MHz": 1.2}, "Ni2": {"Vzz_1e21_V_per_m2": -3.55, "asymmetry": 0.07, "isotope": "61Ni", "quadrupole_coupling_size_MHz": 13.9, "highest_NQR_line_MHz": 6.95}, "B": {"Vzz_1e21_V_per_m2": -0.55, "asymmetry": 0.0, "Vzz_axis": "along c", "isotope": "11B", "quadrupole_coupling_size_MHz": 0.54, "highest_NQR_line_MHz": 0.27}}}, "ground_state": {"method": "r²SCAN", "program": "our DFT code", "energy_above_hull_meV_per_atom": 0, "magnetic_order": "none"}, "notes_on_the_results": {"notes": ["By Löwdin's projections, B's p orbital along the axis of Vzz holds 1.01 electrons, and the two across it 0.91 each on average. These counts move charge from anions to cations, so they compare only between sites with like neighbours, and to about 0.03 electron. In our tests an imbalance of under 0.2 electron followed the gradient poorly.", "The gradient at Ni1 and Ni2 is less sure than the known error says. In our repeats of gradients over 0.3 × 10²¹ V/m² that passed our other checks, our DFT code's and VASP's sizes differed by over a quarter at 17 of 48 sites of Ni and 12 of 44 of Ir, against 4% of all others.", "At Y1, Y2, Ni1 and Ni2, a coarser mesh of k-points may change the gradient by up to a quarter, or by 0.04 × 10²¹ V/m² where it is small."]}, "run_times": {"this_property": ["Our DFT code, r²SCAN single point with electric field gradients (12 atoms, 1,690 k-points): 11 s on 16 vCPUs (AMD EPYC).", "Our DFT code, r²SCAN single point with electric field gradients (12 atoms, 700 k-points): 15 s on 4 vCPUs (AMD EPYC).", "Our DFT code, r²SCAN single point (12 atoms, 700 k-points): 25 s on 4 vCPUs (AMD EPYC).", "Together these used 5.6 vCPU-minutes."]}}